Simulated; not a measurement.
{"step": "SiH3I* → SiH3* + I*", "face": "NiSi(111)", "about": "Part of a network of reactions for the thermal atomic layer deposition of NiSi on itself. The slab was cut from the crystal at rev-vdW-DF2's lattice (a = 5.156, b = 3.364, c = 5.600 Å), and is 8.2 Å thick, with its lowest 57% of atoms held and Ni and Si outermost. In rev-vdW-DF2 it had the lowest surface energy, by only 1 to 3%, of 39 endings of 9 low-index faces that aren't polar, each in its smallest cell, at chemical potentials midway between those of the film's equilibria with its two neighbouring solids. In rev-vdW-DF2's tests of this slab with Cl, CO and an adatom, a finer k-mesh than the energies' moved an energy of adsorption by up to 0.01 eV (0.8%), a wider cell (where the site was the same) by 0.009 eV (0.7%), and more held layers by 0.03 eV (2.3%), where the percentages are of those energies' mean size.", "method": "Plane-wave PAW DFT in our DFT code. rev-vdW-DF2 made the structures and vibrations, from starts that learned potentials proposed, and r²SCAN+rVV10, optB88-vdW and RPBE are single points on those structures. optB88-vdW is close kin to rev-vdW-DF2, so their agreement shows little, and RPBE has no dispersion, so it binds large fragments too weakly. A star marks what is adsorbed. Each fragment is alone in its cell on a clean face, where a film that grows is crowded and rough. Energies are electronic, with no zero-point energy unless they say so. The slab is Ni42Si48, with its lowest 51 atoms held, in a cell of 1.16 nm² by 25 Å, with a dipole correction. Its k-mesh is 2×2 shifted for structures and 3×3 shifted for energies, which are extrapolated from a Gaussian smearing of 0.2 eV. Each energy had a search for lower electronic states. rev-vdW-DF2's also tested for a magnet, and the other methods have spin only where it found one. Wavenumbers are with the slab held still, so by the reduced mass the stretch of a bond to one of its atoms is too low, by up to about half where that atom is much the lighter. Reactants and products are each at their lowest found, and apart, from runs that aren't among those timed here. For a metal complex that any cycle doses, a whole silane, H2, O2, O3 and N2O, that is only among the forms in which it lands from the gas. Free molecules and solids were relaxed in rev-vdW-DF2 too, in cells and meshes of their own, and each method has one cutoff for them and the slab. Atoms count as bonded within 1.22 times the sum of their covalent radii plus 0.1 Å, and hollows of different stacking aren't told apart.", "search": "The learned potential PET-MAD began 18 scans and 40 guesses with the bonds half made, and refined the lowest, which it also tried at 24 other places. Another learned potential climbed from 32 copies of the lowest tops. DFT tried 3 of the lowest paths, and a lower one may exist. Moves between sites and conformers are taken to be faster than the step. One calculator jumped between all these structures, which is the likely cause of any warning on its trajectory's energy.", "known_errors": ["Against 15 barriers of small molecules on Ru, Rh, Ir and NiAl, derived from measurements (three are those of functionals that match molecular beams, one of them RPBE), the mean absolute error was 0.41 eV (46% of the mean size) in rev-vdW-DF2, 0.50 (55%) in r²SCAN+rVV10, 0.35 (39%) in optB88-vdW and 0.16 (18%) in RPBE. On average rev-vdW-DF2 put the 7 from the gas 0.56 eV (77%) too low, the 5 splittings on the surface 0.29 eV (31%) too low and the 3 recombinations 0.28 eV (22%) too high. In rev-vdW-DF2, 29 differences between them of over 0.2 eV (0.87 on average) were 58% off, and 86% had the right sign. So rev-vdW-DF2 missed our pass mark (0.2 eV and 25%, with differences under 50% off and 85% right in sign). RPBE met it. Trends between faces are barely tested. No measured case had a halogen, a precursor or a large ligand, or was on Mo or a silicide.", "A random 162 steps were searched again on PET-MAD alone, about three times as hard and from another seed. In rev-vdW-DF2 its top was over 0.1 eV lower (about 14% of a typical barrier) in 24, and that much higher in 11. Only 10 of the lower ones were converged saddles that lead to the products, and those were at most 0.5 eV lower.", "As a test of the program alone, VASP made r²SCAN+rVV10 single points on the same structures for 1099 steps of smaller fragments without spin. Its barriers differed from our DFT code's by a mean 0.004 eV (0.6% of their mean size), and by at most 0.03."], "outcome": "The top is a saddle that was converged on DFT's forces, with a negative curvature along its mode. DFT relaxations from its two sides gave the structures before and after it. Those could stop at 0.05 eV/Å, so either may be a shelf and no true minimum. The saddle's mode hardly changes the reacting Si–I distance, so it's mainly another motion, such as a turn, a slide or an approach to the slab.", "top_above_the_reactants_eV": {"rev-vdW-DF2": 0.2, "r²SCAN+rVV10": 0.23, "optB88-vdW": 0.26, "RPBE": 0.35, "range": "0.15 eV, 58% of their mean size (0.06 eV without RPBE)"}, "top_above_the_free_molecule_eV": {"rev-vdW-DF2": -0.34, "r²SCAN+rVV10": -0.36, "optB88-vdW": -0.32, "RPBE": 0.48, "range": "0.84 eV, 224% of their mean size (0.04 eV without RPBE)", "signs": "differ, but only by RPBE's"}, "reaction_energy_eV": {"rev-vdW-DF2": -1.36, "r²SCAN+rVV10": -1.51, "optB88-vdW": -1.36, "RPBE": -1.34, "range": "0.17 eV, 12% of their mean size (0.15 eV without RPBE)", "signs": "agree"}, "rates": {"about": "By transition-state theory, at kT/h over the highest in free energy of the top and the two sides, with no tunnelling, diffusion or count of equivalent paths. Where two fragments meet, a constant is per site, and is to be multiplied by both coverages. The adsorbate's atoms vibrate harmonically on a rigid slab, with imaginary modes and those under 50 cm⁻¹ raised to that, which understates the entropy of what is loosely bound.", "°C": [200, 300, 400], "forward": {"rev-vdW-DF2_zero_point_change_to_the_top_eV": -0.02, "rev-vdW-DF2_prefactor_over_the_top_at_300_°C_per_s": "5.0e+11", "log10_rate_constant_per_s": {"rev-vdW-DF2": [9.8, 10.1, 10.4], "r²SCAN+rVV10": [9.5, 9.9, 10.1], "optB88-vdW": [9.2, 9.6, 9.9], "RPBE": [8.2, 8.8, 9.2], "range": [1.6, 1.3, 1.2], "range_without_RPBE": [0.6, 0.5, 0.5]}}, "backward": {"rev-vdW-DF2_zero_point_change_to_the_top_eV": 0.0, "rev-vdW-DF2_prefactor_over_the_top_at_300_°C_per_s": "9.9e+11", "log10_rate_constant_per_s": {"rev-vdW-DF2": [-4.5, -1.7, 0.4], "r²SCAN+rVV10": [-6.5, -3.3, -1.0], "optB88-vdW": [-5.2, -2.2, -0.1], "RPBE": [-6.0, -2.8, -0.6], "range": [2.0, 1.6, 1.4], "range_without_RPBE": [2.0, 1.6, 1.4]}}, "from_the_gas": {"about": "Of an ideal gas that is trapped at every collision, and then either leaves or takes this step, on 15 sites a nm².", "collisions_per_site_and_s_at_10_Pa": [6400.0, 5800.0, 5400.0], "log10_chance_per_collision": {"rev-vdW-DF2": [-0.7, -1.1, -1.4], "r²SCAN+rVV10": [-0.5, -0.9, -1.2], "optB88-vdW": [-0.8, -1.2, -1.5], "RPBE": [-9.2, -8.2, -7.4], "range": [8.7, 7.3, 6.2], "range_without_RPBE": [0.3, 0.3, 0.3]}}}, "in_rev-vdW-DF2": {"apart": {"SiH3I*": "I to 1 Si", "I*": "I to 1 Si", "SiH3*": "Si to 1 Si"}, "along_the_path": {"before": {"eV_against_the_top_on_the_structures_mesh": -0.19, "parting_Si1–I5_Å": 2.5, "bonded": "I to 1 Si"}, "top": {"eV_against_the_top_on_the_structures_mesh": 0.0, "parting_Si1–I5_Å": 2.5, "bonded": "Si to 1 Ni; H to 1 Ni"}, "after": {"eV_against_the_top_on_the_structures_mesh": -1.49, "parting_Si1–I5_Å": 5.11, "bonded": "Si to 1 Ni and 1 Si; H to 1 Ni; I to 1 Si"}}, "at_the_top": {"bonds_to_the_slab_Å": {"Si1–Ni(s)": [2.71], "H4–Ni(s)": [1.66]}, "own_bonds_Å": {"Si1–H2": 1.49, "Si1–H3": 1.5, "Si1–H4": 1.57, "Si1–I5": 2.5}, "bader_charge_e": 0.01, "bader_charges_e": {"Si1": 2.31, "H2": -0.64, "H3": -0.62, "H4": -0.58, "I5": -0.47}, "work_function_eV": {"clean": 4.92, "with_it": 4.58}, "d_band_centre_of_the_bonded_atoms_when_clean_eV": -2.02, "largest_move_of_a_slab_atom_Å": 0.18, "wavenumbers_cm-1": "68i 20 35 59 99 296 392 439 581 697 882 1224 1619 2121 2164", "structure_Å": "Si1 0.00 0.00 2.44; H2 0.57 1.33 2.12; H3 -0.75 0.08 3.73; H4 -1.04 -0.78 1.56; I5 1.94 -1.54 2.78; Ni(s) -0.89 -0.48 -0.08"}}, "notes": ["SiH3I* is taken as it lands from the gas, with no full bond from its Si to the slab. A form with one may be much lower, and may be the one in which it lands on another face.", "In RPBE the reactant lies above the free molecule at this structure, so that method's rates here mean little."], "run_times": ["a search for a fragment's poses with the learned potential PET-MAD (95 atoms): 175 s on 16 vCPUs (AMD EPYC).", "a search for a step's saddles with the learned potential PET-MAD (95 atoms): 1,175 s on 16 vCPUs (AMD EPYC).", "rev-vdW-DF2 search for a saddle and its ends in our DFT code, with the learned potential PET-MAD choosing the steps, 2 runs (95 atoms): 1,206 to 1,869 s each on 16 vCPUs (Intel Xeon).", "rev-vdW-DF2 relaxation of a slab in our DFT code (90 atoms): 40 s on 16 vCPUs (AMD EPYC).", "rev-vdW-DF2 single point on a slab in our DFT code, with a search for lower electronic states, 3 runs (90 to 95 atoms): 27 to 255 s each on 16 vCPUs (AMD EPYC).", "r²SCAN+rVV10 single point on a slab in our DFT code, with a search for lower electronic states, 2 runs (90 to 95 atoms): 126 to 649 s each on 16 vCPUs (AMD EPYC, Intel Xeon).", "optB88-vdW single point on a slab in our DFT code, with a search for lower electronic states, 2 runs (90 to 95 atoms): 44 to 105 s each on 16 vCPUs (AMD EPYC, Intel Xeon).", "RPBE single point on a slab in our DFT code, with a search for lower electronic states, 2 runs (90 to 95 atoms): 29 to 35 s each on 16 vCPUs (AMD EPYC).", "searches for saddles and their ends with a learned potential, and not DFT (95 atoms): 11 s on one shared H100.", "rev-vdW-DF2 force constants of an adsorbate by finite differences in our DFT code (95 atoms): 367 s on 16 vCPUs (AMD EPYC)."]}